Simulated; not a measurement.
{"formula": "Cd4Te3Se", "space_group": "R3m", "property": "surface energy and band edges", "of": {"face": "(1 1 -2 3)", "terminations": ["Cd, with Te at 0.15 Å, Cd at 0.58 Å and Se at 0.69 Å beneath it as cut", "Te, with Cd at 0.15 Å, Te at 0.58 Å, Cd at 0.73 Å and Se at 1.13 Å beneath it as cut"]}, "method": {"name": "r²SCAN+rVV10 on a slab", "program": "dft"}, "notes": ["The cut breaks 5.9 Cd–Te (2.80 to 2.81 Å) and 1.7 Cd–Se (2.72 Å) bonds per nm², for the two new faces together.", "The slab's two sides differ, so its energy and stress are their means, and any pair of numbers is in the order of the terminations.", "The slab is bare and stoichiometric. A learned potential (PET-OMat) chose its cut.", "The values leave out spin–orbit coupling.", "The remaining notes are on the crystal's structure and ground state.", "Without spin–orbit coupling, a narrow gap in r²SCAN+rVV10 of a compound of Sb, Te, Hg or Tl can be too wide as well as too narrow.", "With spin–orbit coupling a gap in r²SCAN+rVV10 is usually too narrow, so it needn't be nearer the real one than the gap without."], "caution": "Some of these results are doubtful; see the notes after them.", "structure": {"cell": {"a": 4.536, "c": 44.43}, "sites": [["Cd", "3a", 0, 0, 0], ["Cd", "3a", 0, 0, 0.2473], ["Cd", "3a", 0, 0, 0.4948], ["Cd", "3a", 0, 0, 0.7424], ["Te", "3a", 0, 0, 0.184], ["Te", "3a", 0, 0, 0.4315], ["Te", "3a", 0, 0, 0.9364], ["Se", "3a", 0, 0, 0.6829]], "relaxed_in": "r²SCAN+rVV10", "starting_structure": "a calculated one from the Alexandria database", "slab": {"atoms": 64, "thickness_A": 17.9, "surface_cell": {"a": 7.86, "b": 15.04, "gamma": 95.0}}}, "values": {"mean_surface_energy_J_per_m2": null, "ionisation_energy_eV": null, "electron_affinity_eV": null}, "ground_state": {"method": "r²SCAN+rVV10", "program": "dft", "energy_above_hull_meV_per_atom": 14, "magnetic_order": "none"}, "notes_on_the_results": {"notes": ["As cut, the slab has an electric field inside, from a polar cut or from charge that passes between its sides, and it wasn't relaxed. Another termination of this face needn't have one. Such a field tilts a slab's levels, and makes its energy depend on its thickness. So its figures are unreliable, and none is given as a value.", "The remaining notes are on the crystal's structure and ground state.", "Another structure of this formula, one from the Materials Project in space group Pmm2, lies 6 meV per atom below the crystal."], "on_the_method": {"known_error": "None applies, since it gives no value."}}, "run_times": {"this_property": ["The learned potential PET-OMat, first guess at the structure, which DFT may not use (8 atoms): 10 s on 4 vCPUs (Intel Xeon).", "The learned potential PET-OMat, screening and relaxations of candidate slabs, 4 runs (at most 128 atoms): from 28 s (1 face) to 3.9 min (13 faces) on 16 vCPUs, summing to 6.7 min.", "r²SCAN+rVV10 relaxation in a fixed cell, 4 runs (cell with vacuum): from 61 s (40 atoms, 5 k-points, 4 steps) to 2.4 min (64 atoms, 6 k-points, 5 steps) on 16 vCPUs (AMD EPYC), summing to 6.6 min.", "r²SCAN+rVV10 single point, 18 runs: from 18 s (8 atoms, 210 k-points) to 13 min (64 atoms, 28 k-points, cell with vacuum) on 16 vCPUs, summing to 45 min.", "r²SCAN+rVV10 single point, 3 runs (8 atoms): from 23 s (120 k-points) to 44 s (126 k-points) on 4 vCPUs (AMD EPYC), summing to 99 s.", "r²SCAN+rVV10 single point with band energies, 2 runs (64 atoms, cell with vacuum): 4.8 min (14 k-points, bands at 13 k-points) and 5.3 min (8 k-points, bands at 17 k-points) on 16 vCPUs (AMD EPYC).", "r²SCAN+rVV10 single point with band energies (8 atoms, 100 k-points, bands at 1 k-point): 15 s on 4 vCPUs (AMD EPYC).", "HSE06 single point (8 atoms, 100 k-points): 27 s on 16 vCPUs (AMD EPYC).", "HSE06 single point (40 atoms, 6 k-points, cell with vacuum): 42 min on 32 vCPUs (Intel Xeon).", "HSE06 single point (40 atoms, 4 k-points, cell with vacuum): 65 min on 16 vCPUs (AMD EPYC).", "Together these used 58 vCPU-hours.", "These runs were for 6 cuts of its faces together."]}}